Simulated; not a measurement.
{"formula": "SrZrO3", "space_group": "Pnma", "property": "core-level binding energy in X-ray photoemission", "of": {"line": "Zr 3d5/2"}, "method": {"name": "HSE06 without the valence electrons' spin–orbit coupling, with a core electron taken out of one atom in a supercell of 80 atoms, and the valence electrons relaxed (ΔSCF)", "program": "dft", "known_error": "In our tests without moments, this calculation in HSE06 put 15 measured lines of elements past Ti too low by 0.4 to 2.8 eV, so only differences between one element's crystals should be set against measurements."}, "notes": ["The hole leaves the supercell charged. The DFT code adds 0.47 eV for its periodic images, with the electrons' permittivity of 4.2 to 4.3 that it gives in r²SCAN.", "Counted from the valence band's top, an energy tells as much of that top as of the atom's charge, and a spectrum that is counted from the Fermi level would lie higher.", "The energies are the calculation's own, with no measured line to set their scale. In the supercell, the DFT code's search for a lower state of the electrons was off. Satellites, vibrations and surfaces are left out.", "The remaining notes are on the crystal's structure and ground state.", "The gap in r²SCAN is typically 20 to 30% too narrow, by our tests."], "structure": {"cell": {"a": 5.839, "b": 8.209, "c": 5.794}, "sites": [["Sr", "4c", 0.0303, 0.25, 0.4933], ["Zr", "4a", 0, 0, 0], ["O", "4c", 0.4814, 0.25, 0.5744], ["O", "8d", 0.2147, 0.5393, 0.7145]], "relaxed_in": "r²SCAN", "starting_structure": "a measured one from the Crystallography Open Database"}, "values": {"binding_energy_from_the_valence_band_top_eV": 177.42, "counted_from": "the valence band's top"}, "ground_state": {"method": "r²SCAN", "program": "dft", "energy_above_hull_meV_per_atom": 0, "magnetic_order": "none"}, "notes_on_the_results": {"notes": ["The same calculation in plain r²SCAN gives 179.28 eV. Part of that difference is the core's own, and alike in all of the element's crystals."]}, "run_times": {"this_property": ["HSE06 single point (20 atoms, 16 k-points): 11 s on 16 vCPUs (AMD EPYC).", "r²SCAN DFPT permittivity and Born charges with their ground state (20 atoms, 36 k-points, further k-points of its own for the field's response): 1.8 min on 4 vCPUs (Intel Xeon).", "pydefect, image-charge correction: 2 s on 4 vCPUs (Intel Xeon).", "HSE06 ΔSCF core-level binding energy from a ground state and a spin-polarised core-hole run (80 atoms, 4 k-points): 22 min on 32 vCPUs (AMD EPYC).", "r²SCAN single point (20 atoms, 16 k-points): 9 s on 4 vCPUs (AMD EPYC).", "r²SCAN ΔSCF core-level binding energy from a ground state and a spin-polarised core-hole run (80 atoms, 4 k-points): 56 s on 16 vCPUs (AMD EPYC).", "Together these used 12 vCPU-hours."]}}